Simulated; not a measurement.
{"formula": "Cs3Pb2(CO3)3I", "space_group": "C2/m", "property": "orbital make-up of the electronic states", "method": {"name": "r²SCAN, with Löwdin's projections of the states", "program": "our DFT code", "known_error": "In our tests on 61 crystals, our DFT code and VASP agreed within 0.05 eV on a centre and 1 point on a share nine times in ten, but another choice of orbitals often changes a share by 10 to 60% of itself, and typically moves a centre by 0.1 eV, or by 0.3 for an early metal's d and 0.7 for a metal's p."}, "notes": ["Our DFT code projects the states on free atoms' orbitals, made orthogonal by Löwdin's method, and our own script averages over energy, so counts and shares are approximate.", "A shell's centre is the mean energy of the middle 80% of its filled states, over all its element's atoms, and its marks are the means around their 10% and 90% points. Its count includes its share of the bonds, so a formally empty shell has one too.", "What a shell has below the lowest energy that is counted, as in the 2s bands of N, O and F, is left out, so its count can be short.", "Energies are from the valence-band top, and states are counted down to −12 eV, or −17 for Cs 5p and Pb 6s. A shell may have gaps between its marks, so its centre is a mean and needn't be a level. Weight in a distant band can pull a mark far out, and the centre too.", "The shares of the highest filled and the lowest empty state are means over any states that are degenerate with them. Those within 0.3 eV can differ, since a flatter band nearby can outweigh that state.", "The rest of the states lies in shells that aren't named, such as most elements' outer s, or in no orbital, as between the atoms. Most metals' empty p shells aren't projected on, so their neighbours' counts and shares take in part of that weight.", "The empty d shell of Cs isn't projected on, so the other atoms' shares take in part of that weight.", "These states are calculated without spin–orbit coupling, which would split Cs 5p, I 5p and Pb 6p.", "The remaining notes are on the crystal's structure and ground state.", "The gap in r²SCAN is typically 20 to 30% too narrow, by our tests.", "With spin–orbit coupling a gap in r²SCAN is usually too narrow, so it needn't be nearer the real one than the gap without."], "caution": "The crystal's structure or ground state is in some doubt; see the notes after the results.", "values": {"filled_shells": {"Cs 5p": {"electrons_per_atom": 6.0, "centre_eV": -7.03, "lower_mark_eV": -7.6, "upper_mark_eV": -5.9}, "Pb 6s": {"electrons_per_atom": 1.8, "centre_eV": -5.72, "lower_mark_eV": -8.9, "upper_mark_eV": -1.0}, "Pb 6p": {"electrons_per_atom": 1.1, "centre_eV": -2.99, "lower_mark_eV": -7.7, "upper_mark_eV": -1.0}, "C 2p": {"electrons_per_atom": 1.4, "centre_eV": -6.1, "lower_mark_eV": -7.4, "upper_mark_eV": -5.5}, "O 2p": {"electrons_per_atom": 4.8, "centre_eV": -3.39, "lower_mark_eV": -7.4, "upper_mark_eV": -1.0}, "I 5p": {"electrons_per_atom": 5.6, "centre_eV": -0.46, "lower_mark_eV": -1.3, "upper_mark_eV": -0.2}}, "shares_within_0.3_eV_of_the_valence_band_top_percent": {"I 5p": 67, "O 2p": 18, "Pb 6s": 10, "Pb 6p": 3, "the rest": 2}, "shares_within_0.3_eV_of_the_conduction_band_bottom_percent": {"Pb 6p": 59, "O 2p": 8, "Pb 6s": 5, "I 5p": 1, "C 2p": 1, "the rest": 26}, "shares_of_the_highest_filled_state_percent": {"I 5p": 60, "O 2p": 22, "Pb 6s": 14, "Pb 6p": 4, "the rest": 1}, "shares_of_the_lowest_empty_state_percent": {"Pb 6p": 61, "O 2p": 6, "Pb 6s": 4, "I 5p": 1, "C 2p": 1, "the rest": 27}}, "structure": {"cell": {"a": 24.953, "b": 5.428, "c": 12.909, "beta": 114.35}, "sites": [["Cs", "4i", 0.0178, 0, 0.1978], ["Cs", "4i", 0.207, 0, 0.8393], ["Cs", "4i", 0.2227, 0, 0.3576], ["Pb", "4i", 0.3956, 0, 0.9621], ["Pb", "4i", 0.4036, 0, 0.5231], ["C", "4i", 0.1458, 0, 0.5417], ["C", "4i", 0.1504, 0, 0.0471], ["C", "4i", 0.362, 0, 0.7121], ["O", "4i", 0.1024, 0, 0.062], ["O", "4i", 0.104, 0, 0.4414], ["O", "4i", 0.3312, 0, 0.7722], ["O", "4i", 0.3336, 0, 0.6028], ["O", "4i", 0.418, 0, 0.7595], ["O", "8j", 0.1669, 0.2055, 0.5927], ["O", "8j", 0.1746, 0.2052, 0.0392], ["I", "4i", 0.4234, 0, 0.2594]], "relaxed_in": "r²SCAN", "starting_structure": "a calculated one from the Materials Cloud three-dimensional crystals database, as copied in the data set Massive Atomic Diversity"}, "ground_state": {"method": "r²SCAN", "program": "our DFT code", "energy_above_hull_meV_per_atom": 0, "magnetic_order": "none"}, "notes_on_the_results": {"notes": ["The highest energy at which Cs 5p holds most of the states is −6.70 eV, with no empty range between that and the next filled states.", "The remaining notes are on the crystal's structure and ground state.", "The ground state's band edges weren't searched for again with spin–orbit coupling, so its gap with that may be too wide."]}, "run_times": {"this_property": ["Our DFT code, r²SCAN single point with density of states (36 atoms, 75 k-points, 605-point k-mesh for the density of states): 4.7 min on 16 vCPUs (AMD EPYC)."]}}